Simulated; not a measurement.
{"film": "amorphous Ga₂O₃", "guest": "Sn", "charge": "+4", "method": "Plane-wave PAW DFT in our DFT code, at Γ, in fixed periodic cells with one added atom of the guest. Many starts were proposed by a learned potential, and r²SCAN found every structure here, with a cutoff of 330 eV, coarse grids and a held total spin. Energies are single points at those structures, with a free spin and the program's search for lower electronic states, in r²SCAN, r²SCAN+rVV10 and PBEsol at 570 eV, and in HSE06 and DD-PBE0 at 510 eV. (The cutoffs are smooth, and the program's warnings quote their upper ends, 10% higher.) Another method may prefer another site, spin or path than r²SCAN's. DD-PBE0 is PBE0 with 1/ε∞ of exact exchange, here 0.29. A full shell with a wide gap was tested for a magnetic state only in r²SCAN. There is no spin–orbit coupling, and no thermal or zero-point term. A cell's highest filled and lowest empty Kohn–Sham levels are given where they lie at the guest, shifted for its images, which can put them outside the gap.", "cells": "The film is modelled by 6 periodic cells, with no surface, which were chosen from 8 for a low energy and a wide gap. First the learned potential PET-MAD-S 1.6 quenched them from the melt at a median rate of about 50 K/ps, with springs to keep hot anions from pairing. r²SCAN, in an earlier build of our DFT code, then aged each by keeping whichever of over 100 local disturbances lowered it, and r²SCAN+rVV10 relaxed it to zero stress. This record uses 2 of them.", "check_against_measurements": "This film and charge haven't been checked. In the method's main check, which it missed, singly charged ions' barriers in SiO₂ and As₂Se₃ were about a quarter too low. Six looser comparisons were from 56% too low to 31% too high, and four disputed or doubtful measurements were missed by factors of 2 to 9.", "known_errors": "Cells' barriers scatter by a median 21% of their mean. A missed chain leaves a barrier too high, and a missed site too low. Searched twice as hard from another seed, 11 barriers under 2.8 eV moved by a mean of 7% (37% at worst). Higher ones are usually too high: 11 moved by a mean of 12% (39% at worst), mostly downwards. The RPA, at r²SCAN's structures, differed from 113 full shells' barriers by a mean of 4%, and VASP's r²SCAN from 14 barriers by 1%. In cells four times as large, 9 barriers at charge +1 moved by a mean of 1.4%, and 3 other saddles weren't found again. Real films have rarer and deeper traps, and other defects, than a few small cells do.", "film_alone": {"atoms_in_a_cell": {"Ga": 42, "O": 63}, "density_g_per_cm3": 5.33, "r²SCAN_permittivity_at_Γ_as_a_median_of_three_cells": {"static": 11.27, "optical": 3.47}, "gap_at_Γ_eV": {"r²SCAN": 2.6, "r²SCAN+rVV10": 2.55, "PBEsol": 1.95, "HSE06": 3.78, "DD-PBE0": 4.93}}, "definitions": "A cell's barrier is the highest top on the lowest chain of hops found that takes the guest from its lowest site to a site at least 10 Å away, and counts from the lowest site. The search, in r²SCAN, pulled the guest from the low sites in many directions, ran elastic bands between some of them, converged the saddles that mattered, and relaxed to both sides of each. The other methods were run only at the first site and r²SCAN's one or two highest tops, so they can miss their own highest. It's that atom's own barrier, with no field and no other defect. The charge is the whole cell's, and the barrier has no correction for its images. The film's strain energy is that of its atoms as they stand, with the guest taken away, over the untouched film. Its lasting change compares the last site with the first, each emptied and relaxed. Two of the film's atoms count as bonded up to 0.33 Å over their covalent radii's sum, unless both are Si, Ge, B or P and they share two or more N, O or C neighbours. A bond is listed as broken or made only if their distance also changes by over 0.5 Å, and a metal's contacts with metals, Si or Ge aren't listed.", "this_charge's_mean_energy_over_the_stablest_at_mid-gap_eV": {"r²SCAN": 0.0, "HSE06": 0.0}, "mean_barrier_eV": {"r²SCAN": 3.7, "r²SCAN+rVV10": 3.69, "PBEsol": 3.48, "HSE06": 3.79, "DD-PBE0": 3.9}, "methods_spread_percent_of_r²SCAN's": 11, "methods_agree_on_the_cells'_order": true, "rates": {"about": "log₁₀ of the rate a second of such a move, from each method's mean barrier, with an assumed prefactor of 10¹³ a second, no field, and the film and the charge unchanged. An error of 0.2 eV is 1.5 powers of ten at 400 °C.", "100 °C": {"r²SCAN": -37.0, "r²SCAN+rVV10": -36.8, "PBEsol": -34.0, "HSE06": -38.2, "DD-PBE0": -39.7, "r²SCAN's_slowest_and_fastest_cells": [-41.9, -32.1]}, "400 °C": {"r²SCAN": -14.7, "r²SCAN+rVV10": -14.6, "PBEsol": -13.1, "HSE06": -15.4, "DD-PBE0": -16.2, "r²SCAN's_slowest_and_fastest_cells": [-17.5, -12.0]}}, "by_cell": {"cell 1": {"search": "8 paths that a learned potential proposed, 371 pulls and 10 bands met 204 sites and 55 converged saddles, in 15,669 force calls, of which the last 5,000 gained little or nothing.", "barrier_eV": {"r²SCAN": 3.34, "r²SCAN+rVV10": 3.33, "PBEsol": 3.19, "HSE06": 3.35, "DD-PBE0": 3.41}, "r²SCAN": {"lowest_site": {"film's_bonds_changed": {"broken": {"Ga–O": 7}, "made": {"Ga–O": 5}}, "neighbours_Å": "O 2.01, O 2.02, O 2.03, O 2.07, O 2.12, O 2.62", "guest's_Bader_charge_e": 2.54, "cell's_moment_μB": 0, "film's_strain_energy_eV": 7.14, "atoms_within_3.6_Å_of_the_guest_xyz": "O 0.19 -1.98 0.29; O 0.36 -0.30 -1.96; O -0.28 1.91 -0.63; O 1.97 -0.28 0.58; O -1.59 0.43 1.32; O -2.18 -1.31 -0.63; Ga 2.09 -2.10 -0.19; Ga -3.14 -0.03 0.31; Ga 0.28 1.47 -2.80; Ga -1.38 -2.89 0.53; Ga -1.97 2.75 -0.17; Ga -0.19 -1.84 -2.89; Ga -1.38 0.49 3.13; O 2.22 2.58 0.63"}, "highest_top": {"distance_from_the_lowest_site_Å": 4.3, "film's_bonds_changed_since_then": {"broken": {"Ga–O": 8}, "made": {"Ga–O": 5}}, "neighbours_Å": "O 1.86, O 1.99, O 2.07, O 2.08, O 2.44", "guest's_Bader_charge_e": 2.47, "cell's_moment_μB": 0, "film's_strain_energy_eV": 8.99, "atoms_within_3.6_Å_of_the_guest_xyz": "O -0.98 1.16 1.08; O 1.50 -1.04 -0.78; O -0.28 0.66 -1.94; O -0.65 -1.95 0.31; O 1.46 1.96 -0.01; Ga 1.06 -0.52 -2.63; Ga 0.87 2.30 -1.81; Ga 0.53 -2.89 -0.94; O -0.09 -2.09 -2.54; Ga -2.42 0.82 2.12; O 2.29 0.98 -2.30; Ga -1.95 -2.33 1.58; Ga 3.02 -1.68 0.26"}, "hops": [{"top_eV": 3.34, "neighbours_at_the_top_Å": "O 1.86, O 1.99, O 2.07, O 2.08, O 2.44", "next_site_eV": 2.48, "neighbours_there_Å": "O 1.95, O 2.04, O 2.07, O 2.07, O 2.14, O 2.33", "guest_moves_Å": 4.6, "film's_largest_move_Å": 2.7, "lesser_sites_passed": 6}, {"top_eV": 3.28, "neighbours_at_the_top_Å": "O 1.90, O 1.92, O 2.03, O 2.39, O 2.60", "next_site_eV": 2.27, "neighbours_there_Å": "O 1.96, O 2.02, O 2.06, O 2.17, O 2.18, O 2.23", "guest_moves_Å": 3.0, "film's_largest_move_Å": 1.6, "lesser_sites_passed": 2}, {"top_eV": 3.31, "neighbours_at_the_top_Å": "O 1.99, O 2.01, O 2.05, O 2.07, O 2.30", "next_site_eV": 1.75, "neighbours_there_Å": "O 2.03, O 2.07, O 2.08, O 2.09, O 2.16, O 2.54", "guest_moves_Å": 1.8, "film's_largest_move_Å": 1.8, "lesser_sites_passed": 11}, {"top_eV": 2.74, "neighbours_at_the_top_Å": "O 1.97, O 1.98, O 2.01, O 2.04, O 2.15", "next_site_eV": 2.03, "neighbours_there_Å": "O 1.99, O 2.00, O 2.03, O 2.04, O 2.05", "guest_moves_Å": 1.4, "film's_largest_move_Å": 1.8, "lesser_sites_passed": 1}, {"top_eV": 2.62, "neighbours_at_the_top_Å": "O 1.99, O 1.99, O 2.02, O 2.04, O 2.45, O 2.65", "next_site_eV": 1.95, "neighbours_there_Å": "O 2.08, O 2.08, O 2.09, O 2.10, O 2.15, O 2.24, O 2.38", "guest_moves_Å": 1.4, "film's_largest_move_Å": 0.9}, {"top_eV": 3.28, "neighbours_at_the_top_Å": "O 1.99, O 2.02, O 2.08, O 2.10, O 2.23, O 2.37", "next_site_eV": 2.97, "neighbours_there_Å": "O 1.99, O 2.02, O 2.07, O 2.09, O 2.09, O 2.31", "guest_moves_Å": 1.5, "film's_largest_move_Å": 1.1, "lesser_sites_passed": 2}], "film's_bonds_changed_at_the_end": {"broken": {"Ga–O": 14}, "made": {"Ga–O": 12}}, "lasting_change_in_the_film_eV": 1.84}}, "cell 2": {"search": "21 paths that a learned potential proposed, 1071 pulls and 33 bands met 747 sites and 128 converged saddles, in 59,983 force calls, of which the last 7,917 gained little or nothing. It had gone on from a lower site that was found after it first ended.", "barrier_eV": {"r²SCAN": 4.07, "r²SCAN+rVV10": 4.04, "PBEsol": 3.77, "HSE06": 4.24, "DD-PBE0": 4.39}, "r²SCAN": {"lowest_site": {"film's_bonds_changed": {"broken": {"Ga–O": 31}, "made": {"Ga–O": 34}}, "neighbours_Å": "O 2.01, O 2.01, O 2.03, O 2.05, O 2.07", "guest's_Bader_charge_e": 2.54, "cell's_moment_μB": 0, "film's_strain_energy_eV": 8.06, "atoms_within_3.6_Å_of_the_guest_xyz": "O -0.04 -1.07 1.70; O 0.44 1.80 0.79; O -1.88 0.65 -0.38; O 1.40 0.39 -1.45; O -0.30 -1.42 -1.48; Ga -1.28 2.56 -0.19; Ga 0.83 -0.78 -2.82; O -0.36 2.43 -1.87; Ga -2.00 -2.09 -1.49; Ga 1.49 2.17 -2.11; Ga 0.18 2.24 2.59; Ga 1.16 -2.42 2.19; Ga -1.31 -0.68 3.20; O -1.87 2.50 1.69"}, "highest_top": {"distance_from_the_lowest_site_Å": 3.1, "film's_bonds_changed_since_then": {"broken": {"Ga–O": 17}, "made": {"Ga–O": 17}}, "neighbours_Å": "O 1.91, O 2.00, O 2.00, O 2.07, O 2.46, O 2.61", "guest's_Bader_charge_e": 2.48, "cell's_moment_μB": 0, "film's_strain_energy_eV": 7.94, "atoms_within_3.6_Å_of_the_guest_xyz": "O 1.34 -0.32 -1.32; O -0.83 1.51 1.01; O -1.29 -0.60 -1.41; O 0.51 -0.54 1.94; O -1.99 -0.95 1.10; O -0.22 1.79 -1.89; Ga 0.63 1.53 2.29; Ga -0.07 -0.18 -2.83; O 2.06 1.84 1.11; Ga -2.55 -1.64 -0.51; Ga -2.67 0.90 1.29; Ga -1.02 -1.58 2.57; Ga 2.68 -1.58 -0.98; O 2.38 -2.15 0.80; Ga -2.04 2.09 -1.72; O -3.22 1.11 -0.52"}, "hops": [{"top_eV": 2.9, "top_is": "the highest point of a pull or a band, as no saddle converged", "neighbours_at_the_top_Å": "O 1.97, O 1.97, O 1.98, O 2.02", "next_site_eV": 1.64, "neighbours_there_Å": "O 2.00, O 2.03, O 2.06, O 2.07, O 2.15, O 2.38", "guest_moves_Å": 1.4, "film's_largest_move_Å": 2.5, "lesser_sites_passed": 4}, {"top_eV": 3.34, "neighbours_at_the_top_Å": "O 2.03, O 2.03, O 2.09, O 2.11, O 2.13, O 2.56", "next_site_eV": 1.29, "neighbours_there_Å": "O 2.03, O 2.08, O 2.08, O 2.10, O 2.15, O 2.18", "guest_moves_Å": 1.7, "film's_largest_move_Å": 2.0, "lesser_sites_passed": 3}, {"top_eV": 4.07, "neighbours_at_the_top_Å": "O 1.91, O 2.00, O 2.00, O 2.07, O 2.46, O 2.61", "next_site_eV": 0.84, "neighbours_there_Å": "O 1.95, O 2.06, O 2.07, O 2.07, O 2.11, O 2.25", "guest_moves_Å": 5.9, "film's_largest_move_Å": 1.5, "lesser_sites_passed": 7}, {"top_eV": 3.62, "top_is": "the highest point of a pull or a band, as no saddle converged", "neighbours_at_the_top_Å": "O 1.94, O 1.96, O 2.07, O 2.14, O 2.19, O 2.63", "next_site_eV": 0.52, "neighbours_there_Å": "O 1.95, O 2.08, O 2.09, O 2.11, O 2.13, O 2.16", "guest_moves_Å": 0.1, "film's_largest_move_Å": 1.2, "lesser_sites_passed": 1}, {"top_eV": 3.46, "neighbours_at_the_top_Å": "O 1.92, O 1.93, O 1.94, O 2.33, O 2.49, O 2.59", "next_site_eV": 0.09, "neighbours_there_Å": "O 2.00, O 2.01, O 2.02, O 2.02, O 2.03", "guest_moves_Å": 2.5, "film's_largest_move_Å": 2.8, "lesser_sites_passed": 2}, {"top_eV": 3.62, "neighbours_at_the_top_Å": "O 1.97, O 2.02, O 2.03, O 2.07, O 2.15", "next_site_eV": 3.25, "neighbours_there_Å": "O 2.00, O 2.06, O 2.08, O 2.08, O 2.09, O 2.26", "guest_moves_Å": 3.3, "film's_largest_move_Å": 1.7, "lesser_sites_passed": 2}], "film's_bonds_changed_at_the_end": {"broken": {"Ga–O": 26}, "made": {"Ga–O": 21}}, "lasting_change_in_the_film_eV": -0.87}}}, "doubts": ["Some of these results are doubtful; see the notes after them."], "notes_on_the_results": {"doubts": ["In cell 1 the guest leaves the film damaged, so a lower way probably exists, which may be a collective one.", "In the single step over the highest top in cell 1, one of the film's atoms moves 1.5 Å, and the guest only 0.2 Å. That may be what frees the guest, or a lower chain may avoid it."]}, "run_times": ["further relaxations at one charge, in r²SCAN at the searches' cutoff, in our DFT code, 2 runs (106 atoms): 67 to 88 s each on one H100.", "a stretch of the search for hops, in r²SCAN at the searches' cutoff, in our DFT code, 9 runs (106 atoms): 302 to 1,903 s each on one H100.", "searches for saddles and their ends with a learned potential, and not DFT, 6 runs (106 atoms): 585 to 782 s each on one shared H100.", "saddles from proposed paths, in r²SCAN at the searches' cutoff, in our DFT code, 3 runs (106 atoms): 87 to 264 s each on one H100.", "bands that could complete a lower chain, in r²SCAN at the searches' cutoff, in our DFT code, 3 runs (106 atoms): 36 to 65 s each on one H100.", "single points in r²SCAN, with the search for lower states, in our DFT code, 9 runs (105 to 106 atoms): 96 to 803 s each on 8 vCPUs (AMD EPYC 9755).", "single points in r²SCAN, then r²SCAN+rVV10, then PBEsol, with the search for lower states, in our DFT code, 5 runs (106 atoms): 79 to 126 s each on 8 vCPUs (AMD EPYC 9755).", "single points in HSE06, then DD-PBE0, with the search for lower states, in our DFT code, 5 runs (106 atoms): 14 to 20 s each on one H100.", "relaxations of the film with the guest taken out, in r²SCAN at the searches' cutoff, in our DFT code, 3 runs (105 atoms): 271 to 552 s each on 4 vCPUs (AMD EPYC 9755)."]}